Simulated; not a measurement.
{"formula": "Co4Ge5", "space_group": "P-4c2", "property": "relaxed structure and formation energy", "method": {"name": "r²SCAN", "program": "dft", "known_error": "On magnetic metals in our tests, it missed measured formation enthalpies by 0.08 eV per atom and volumes by 2% on average. Its competing phases and elements may have used any of our builds. Put on one zero, their energies agreed within 0.13 meV per atom in nine of ten, but about one magnetic run in fifty ended in another state."}, "notes": ["A learned potential took the relaxation's first steps, and DFT finished it. No distortion of lower symmetry was looked for, except any that an order of spins or orbitals brings, so the crystal may be unstable against one.", "The hull is built from a list of measured and predicted phases of these elements, in the same method. Most of those were relaxed by a learned potential and then loosely by DFT, which in a few left the potential's cell as it was.", "In our tests the cohesive energies of 22 transition metals missed by 0.4 eV per atom on average, and a compound carries its elements' errors in proportion.", "A label such as Co1 counts that element's sites, in the structure's order.", "The formation energy is relative to ferromagnetic fcc Co (lower in r²SCAN than its usual form) and diamond Ge.", "Our list of phases has no other structure of this formula, so none was compared.", "r²SCAN puts the magnetic metals Cr, Fe and Co too low in energy beside many of their compounds, so one that has been made can seem unstable, most of all where that element is among its competing phases. In our tests, the formation energies of CoSb, Co₂P, Zr₂Co, HfCo₂, FeGe, FeSi and Cr₃Si lay about 0.1 to 0.2 eV per atom above measured ones, but those of Pt's alloys with Cr or Fe (CrPt₃, FePt, FePt₃ and Fe₃Pt) lay about as far below."], "caution": "Some of these results are doubtful; see the notes after them.", "structure": {"cell": {"a": 5.311, "c": 17.513}, "sites": [["Co", "2a", 0, 0, 0.25], ["Co", "2c", 0, 0, 0], ["Co", "4h", 0.5, 0.5, 0.1373], ["Co", "4i", 0, 0.5, 0.0548], ["Co", "4i", 0, 0.5, 0.3243], ["Ge", "4e", 0.3182, 0.3182, 0.25], ["Ge", "8j", 0.1468, 0.2287, 0.6451], ["Ge", "8j", 0.2025, 0.3398, 0.4447]], "relaxed_in": "r²SCAN", "before_relaxation": {"source": "a guess, made by putting other elements into another crystal's structure, and relaxing or resizing it with learned potentials", "space_group": "P-4c2", "cell": {"a": 5.319, "c": 17.426}, "sites": [["Co", "2a", 0, 0, 0.25], ["Co", "2c", 0, 0, 0], ["Co", "4h", 0.5, 0.5, 0.1376], ["Co", "4i", 0, 0.5, 0.0541], ["Co", "4i", 0, 0.5, 0.3235], ["Ge", "4e", 0.3174, 0.3174, 0.25], ["Ge", "8j", 0.1483, 0.2293, 0.6451], ["Ge", "8j", 0.2036, 0.3392, 0.4444]]}}, "values": {"formation_energy_eV_per_atom": -0.02, "energy_above_hull_meV_per_atom": 73, "cohesive_energy_eV_per_atom": 4.28, "band_gap_eV": 0.0, "states_at_fermi_level_per_eV_per_atom": 0.06, "unenhanced_sommerfeld_coefficient_mJ_per_K2_per_mol_of_atoms": 0.15, "density_g_per_cm3": 8.05, "volume_Å3_per_atom": 13.72, "magnetic_order": "ferrimagnetic", "kind_of_order_is_decided_in_this_method": false, "net_moment_μB_per_formula_unit": 0.01, "dimensions_of_bonding": 3, "is_polar": false, "nearest_neighbours_Å": {"Co–Ge": 2.28}, "neighbours": {"Co1": "6 Ge (4 at 2.34 and 2 at 2.39 Å) [octahedron, angles 76 to 106°]", "Co2": "8 Ge (4 at 2.31 and 4 at 2.92 Å) and 4 Co at 2.82 Å", "Co3 and Co4": "6 Ge at 2.28 to 2.40 Å and 2 Co at 2.74 to 2.82 Å", "Co5": "6 Ge (2 at 2.30, 2 at 2.34 and 2 at 2.51 Å) and 2 Co at 2.74 Å", "Ge1 and Ge3": "5 Co at 2.30 to 2.51 Å and 1 Ge at 2.73 to 2.74 Å", "Ge2": "5 Co (4 at 2.28 to 2.37 and 1 at 2.92 Å) and 4 Ge at 2.89 to 3.11 Å"}, "lowest_mixture_of_other_formulas": [{"formula": "CoGe", "space_group": "Pnma", "share_of_atoms": 0.889, "formation_energy_eV_per_atom": -0.104, "structure_is_by_analogy": true}, {"formula": "Ge", "share_of_atoms": 0.111}], "energy_above_that_mixture_meV_per_atom": 73}, "notes_on_the_results": {"notes": ["The states at the Fermi level are averaged over about 0.1 eV. Its bands overlap so little that this average may be what gives it most of them, so they and the Sommerfeld coefficient are only rough.", "Another order lies about as low in the rougher runs, and the net moment is small, so the kind of order isn't decided.", "The relaxed crystal is itself among the listed phases, one built by analogy with a form of Ir₄Ge₅.", "DFT often gives a metal weak moments that the real one lacks, so this one's may not be real.", "It has no gap, as the valence and conduction bands overlap, by at least 0.10 eV."]}, "run_times": {"relaxation_and_ground_state": ["The learned potential PET-OMat, first guess at the structure, which DFT may not use (36 atoms): 12 s on 4 vCPUs (Intel Xeon).", "r²SCAN single point (36 atoms, 18 k-points, spin-polarised): 9.8 min on 16 vCPUs (Intel Xeon).", "r²SCAN relaxation, 2 runs (36 atoms, 100 k-points, spin-polarised, 6 steps): 3.2 to 5.5 min each on 16 vCPUs (Intel Xeon).", "r²SCAN single point (36 atoms, 64 k-points, light settings): 2.1 min on 4 vCPUs (Intel Xeon).", "r²SCAN single point, 81 runs: from 30 s to 11 min (both of those: 36 atoms, 64 k-points, spin-polarised, light settings) on 16 vCPUs, summing to 3.4 h.", "r²SCAN single point with band energies, 2 runs (36 atoms, 196 k-points, spin-polarised): 89 s (bands at 10 k-points) and 10 min (bands at 78 k-points) on 16 vCPUs.", "Together these used 62 vCPU-hours."]}}